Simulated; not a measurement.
{"formula": "Pd", "space_group": "P6_3/mmc", "property": "magnetic moments under pressure", "method": {"name": "r²SCAN, from cells of slightly less and more volume with the shape and atoms relaxed, at 0 K", "program": "dft", "known_error": "In our tests of r²SCAN on three strongly magnetic metals, the net moment's fall with pressure was within 12% of the measured one in two of them, but three times too small in YFe₂, and in 29 crystals whose d ln m/d ln V was 1 or more, another meta-GGA found no magnetic order in half, and typically differed by a factor of two in the rest."}, "caution": "The crystal's structure or ground state is in some doubt; see the notes after the results.", "structure": {"cell": {"a": 2.749, "c": 4.594}, "sites": [["Pd", "2c", "1/3", "2/3", 0.25]], "relaxed_in": "r²SCAN", "starting_structure": "a calculated one from the Alexandria database"}, "values": {"log_moment_slope_with_log_volume": 0.17, "hydrostatic_bulk_modulus_GPa": 181}, "measured": ["Measured on Pd (Fm-3m): bulk modulus 189 GPa (isothermal).", "Measured on Pd (fcc, Fm-3m): bulk modulus 195 GPa (0 K).", "Measured on Pd (Fm-3m): bulk modulus 180.8 GPa (300 K)."], "ground_state": {"method": "r²SCAN", "program": "dft", "energy_above_hull_meV_per_atom": 33, "magnetic_order": "ferromagnetic"}, "notes_on_the_results": {"notes": ["With 2% less and more volume (steps of 0.02 in ln V), and the shape and atoms relaxed, in the same magnetic order, the pressure changes by +3.82 and −3.42 GPa, which is a bulk modulus of 181 GPa. Each 1% of volume changes a by 0.31% and c by 0.38%.", "The integral of the spin density's size, which is 0.46 μB per atom, changes by −0.36% when squeezed and by +0.33% when stretched, so d ln m/d ln V is 0.17. The net moment doesn't change.", "The remaining notes are on the crystal's structure and ground state.", "Another structure of this formula, a measured one (COD 9008478) in space group Fm-3m, lies 33 meV per atom below the crystal.", "DFT often gives a metal weak moments that the real one lacks, so this one's may not be real."]}, "run_times": {"this_property": ["r²SCAN relaxation in a fixed cell, 7 runs (2 atoms, 8,640 k-points, spin-polarised, 1 step): 5 to 10 s each on 16 vCPUs (AMD EPYC), summing to 56 s."]}}